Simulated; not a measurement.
{"formula": "Sn2Ta2O7", "space_group": "Fd-3m", "property": "effective masses", "method": {"name": "r²SCAN without spin–orbit coupling or phonons, as the bare bands' conductivity masses, averaged over each edge's carriers at 300 K", "program": "The DFT code and BoltzTraP2 26.3.1", "known_error": "We have no test on bands as narrow as its holes', whose masses depend strongly on the functional, and whose real carriers often hop as small polarons, while in our tests the electrons' masses of 12 semiconductors were 8% off HSE06's."}, "notes": ["The distance to the next band is the least at one k-point, among the states within 0.1 eV of the edge.", "Spin–orbit coupling on its heavy atoms can change the masses markedly.", "The remaining notes are on the crystal's structure and ground state.", "The gap in r²SCAN is typically 20 to 30% too narrow, by our tests."], "values": {"electron_mass_mₑ": 1.4, "electron_density_of_states_mass_mₑ": 1.9, "effective_density_of_conduction_states_at_300_K_per_cm3": 6.8e+19, "conduction_bottom_at": "Γ", "distance_to_the_next_conduction_band_eV": 0.0, "hole_mass_mₑ": 6.7, "hole_density_of_states_mass_mₑ": 14, "effective_density_of_valence_states_at_300_K_per_cm3": 1.3e+21, "valence_top_at": "L", "distance_to_the_next_valence_band_eV": 0.0}, "structure": {"origin_choice": 2, "cell": {"a": 10.629}, "sites": [["Sn", "16c", 0, 0, 0], ["Ta", "16d", 0.5, 0.5, 0.5], ["O", "8a", 0.125, 0.125, 0.125], ["O", "48f", 0.4377, 0.125, 0.125]], "relaxed_in": "r²SCAN", "starting_structure": "a calculated one from the Materials Project"}, "ground_state": {"method": "r²SCAN", "program": "dft", "energy_above_hull_meV_per_atom": 137, "magnetic_order": "none"}, "notes_on_the_results": {"notes": ["Two bands meet at the conduction bottom.", "Two bands meet at the valence top."]}, "run_times": {"this_property": ["r²SCAN single point with band energies (22 atoms, 3×3×3 k-mesh, bands at 16 k-points): 9 s on 4 vCPUs (AMD EPYC).", "r²SCAN single point with band energies, 4 runs (22 atoms, 3×3×3 k-mesh): from 7 s (bands at 88 k-points) to 19 s (bands at 320 k-points) on 16 vCPUs (AMD EPYC), summing to 53 s.", "BoltzTraP2, band interpolation and Boltzmann transport (22 atoms, 9 bands, 159 irreducible k-points): 6 s on 4 vCPUs (AMD EPYC).", "Together these used 15 vCPU-minutes."]}}